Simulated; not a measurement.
{"formula": "Nb2Cr4Zn3C3", "space_group": "C2/c", "property": "plasma frequency and Fermi velocity", "method": {"name": "r²SCAN", "program": "The DFT code and BoltzTraP2 26.3.1", "known_error": "In our tests on 28 metals, its plasma frequencies missed the measured ones by 13% in the median and were mostly too high, most of all in the magnets Fe and FeSn, at 1.7 and 2.6 times the measured."}, "notes": ["BoltzTraP2 interpolated the bands from 1528 irreducible k-points. The sums over the Fermi surface are at 300 K, without spin–orbit coupling. The plasma frequency is Drude's, unscreened. All electrons are taken to have one mean free path λ, which isn't calculated. Correlations that make electrons heavier are left out.", "These are the figures of the magnetic order that is given, and can change much with that order.", "The remaining notes are on the crystal's structure and ground state.", "r²SCAN puts the magnetic metals Cr, Fe and Co too low in energy beside many of their compounds, so one that has been made can seem unstable, most of all where that element is among its competing phases.", "r²SCAN can give a metal moments that are too large, or that the real one lacks, and can choose the wrong order."], "caution": "Some of these results are doubtful; see the notes after them.", "values": {"plasma_frequency_eV": 1.15, "rms_fermi_velocity_1e5_m_per_s": 1.67, "resistivity_times_mean_free_path_1e-16_ohm_m2": 67.8, "lowest_plasma_frequency_eV": 0.92, "highest_plasma_frequency_eV": 1.27, "resistivity_times_mean_free_path_along_best_axis_1e-16_ohm_m2": 56.7, "resistivity_times_mean_free_path_along_worst_axis_1e-16_ohm_m2": 92.6}, "structure": {"cell": {"a": 8.835, "b": 5.1, "c": 13.045, "beta": 103.07}, "sites": [["Nb", "8f", 0.0453, 0.0826, 0.8911], ["Cr", "8f", 0.1088, 0.4127, 0.0774], ["Cr", "8f", 0.2263, 0.4181, 0.4227], ["Zn", "4e", 0, 0.4442, 0.25], ["Zn", "8f", 0.2366, 0.1525, 0.2505], ["C", "4c", 0.25, 0.25, 0], ["C", "8f", 0.083, 0.2489, 0.4998]], "relaxed_in": "r²SCAN", "starting_structure": "a calculated one from the Open Quantum Materials Database"}, "ground_state": {"method": "r²SCAN", "program": "dft", "energy_above_hull_meV_per_atom": 45, "magnetic_order": "antiferromagnetic"}, "notes_on_the_results": {"notes": ["The plasma frequency is 1.27 eV along b, 1.24 at 4° from a and 0.92 at 4° from the normal to the ab plane, with a root mean square of 1.15. On their own k-mesh, these sums have 0.22 states per eV and atom at the Fermi level.", "The resistivity times λ is 56.7 × 10⁻¹⁶ Ω m² at 6° from a, 63.3 along b and 92.6 at 6° from the normal to the ab plane, with a harmonic mean of 67.8.", "In this method it has few carriers, whose number rests on a slight overlap of the bands, so these figures are only rough."]}, "run_times": {"this_property": ["r²SCAN single point with band energies, 9 runs (24 atoms, 300 k-points, spin-polarised): from 67 s (bands at 82 k-points) to 6.1 min (bands at 509 k-points) on 16 vCPUs, summing to 26 min.", "BoltzTraP2, band interpolation and Boltzmann transport, 4 runs (24 atoms, 16 bands): from 4 s (82 irreducible k-points) to 13 s (1,528 irreducible k-points) on 4 vCPUs (AMD EPYC), summing to 27 s.", "Together these used 7.1 vCPU-hours."]}}